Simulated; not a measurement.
{"material": "amorphous Zr₀.₈La₀.₂O₁.₉ on 4H-SiC", "family": "amorphous insulators on GaN and silicon carbide", "design": {"channel": "4H-SiC", "host": "Zr", "guest": "La", "share": 0.2, "nitrogen": 0}, "what": "band alignment of amorphous Zr₀.₈La₀.₂O₁.₉ on 4H-SiC(0001)", "method": "The line-up is the mean of 10 stacks in r²SCAN, and the insulator's edges are the median of 6 vibrating cells in dielectric-dependent PBE0. All were quenched with the learned potential PET-MAD. The channel's edges are HSE06's, with spin–orbit coupling. The code is our DFT code, but for the channel's lattice and spin–orbit shift and the permittivity, which are VASP's. The interfaces are abrupt, with no interlayer. A stack has a gap if r²SCAN gives it over 0.3 eV at its one k-point. The others are averaged in, and the barriers are unsound if they are the majority. The optical permittivity is from r²SCAN in VASP.", "check_against_measurements": {"summary": "Barriers for holes were compared with 18 photoemission values from three groups, mostly of simple oxides on GaN. A change of insulator within one group's values was 0.63 eV off, against 1.03 eV for predicting no change, but among the metal oxides alone it was hardly better than predicting no change. Barriers for electrons failed the same check (1.6 eV off, no better than no change), and oxynitrides, the interface's own dipole and the other properties are unchecked.", "properties": {"barrier for holes": {"bar": "missed, with an error in a change of 0.63 eV, where 0.5 was allowed and predicting no change gives 1.03", "least_change_taken_as_resolved": "0.65 eV"}}, "failed": {"barrier for electrons": "an error in a change of 1.63 eV, against a bar of 0.50 and 1.60 for predicting no change"}}, "known_limit": "Against 12 measured cases on GaN and SiC, ten of this method's conduction edges were within about 0.8 eV, as often high as low. MgO's was about 3 eV too low, and that of an oxide of Al and Ti 1.5 eV too high. So a change in the barrier for electrons between insulators was no better than predicting none.", "caveats": ["By our own rule, a cell is partly crystallised if its cations' strongest Bragg peak is over half a perfect crystal's. Glassy ones have 0.15 to 0.4 of it, and some lie between.", "The hybrid's gaps of these glasses can miss those of real films by about 2 eV either way. Silica's is 9.9 eV against a measured 8.9 (Afanas'ev and Stesmans, 2000), and MgO's barriers on GaN are 2.3 eV for holes and 0.1 for electrons, against a measured 1.2 and 2.8 (Supardan and colleagues, 2019)."], "percent_of_stacks_with_a_gap": 100.0, "channel_gap_ev": 3.137, "values": {"electron_barrier_ev": 0.4, "hole_barrier_ev": 2.169, "insulator_gap_ev": 5.707, "density_g_cm3": 5.464, "optical_permittivity": 4.407}, "standard_errors_of_sampling": {"electron_barrier_ev": 0.093, "hole_barrier_ev": 0.098, "insulator_gap_ev": 0.066, "density_g_cm3": 0.045, "optical_permittivity": 0.038}, "partly_crystallised_but_counted_with_the_rest": {"stacks": "0 of 10", "cells_of_the_glass": "3 of 6"}, "definitions": "The barrier for holes is the channel's valence edge less the insulator's, and that for electrons is the insulator's conduction edge less the channel's. By our own rule, the glass's valence edge passes over one filled level for every 20 anions, which in oxides usually puts it 0.2 to 0.7 eV under the highest, and with nitrogen can put it further. Its conduction edge passes over up to as many empty levels that are spread over fewer than ten atoms.", "run_times": ["r²SCAN and HSE06 on the channel's crystal in our DFT code (8 atoms): 8 s on 16 vCPUs (Intel Xeon).", "melt, quench and vibrations of the glass with PET-MAD, 6 runs (87 atoms): 1,608 to 2,473 s each on 4 vCPUs (AMD EPYC).", "r²SCAN relaxation of the glass in our DFT code, 6 runs (87 atoms): 138 to 310 s each on 16 vCPUs (AMD EPYC, Intel Xeon).", "levels of the glass in our DFT code, once with HSE06 and twice with dielectric-dependent PBE0, 6 runs (87 atoms): 218 to 367 s each on 16 vCPUs (AMD EPYC, Intel Xeon).", "melt and quench of the insulator on the channel with PET-MAD, 10 runs (267 atoms): 582 to 2,076 s each on 16 vCPUs (AMD EPYC, Intel Xeon).", "r²SCAN relaxation of the stack in our DFT code, 10 runs (363 atoms): 183 to 547 s each on 16 vCPUs (Intel Xeon)."]}